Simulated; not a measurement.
{"material": "amorphous La₅₅Al₄₀Ta₅ oxide", "family": "amorphous high-κ oxides", "design": {"base": "La", "second": "Ta", "second_percent": 5, "third": "Al", "third_percent": 40, "fourth": null, "fourth_percent": 0, "nitrogen": 0}, "nominal_atomic_percent": {"Al": 15.69, "La": 21.57, "O": 60.78, "Ta": 1.96}, "method": "One cell of this glass, which learned potentials quenched from the melt and DFT then relaxed. One cell's values scatter about the glass's. Springs kept the hot anions from pairing. So fast a quench leaves more disorder than a real glass has, and the composition may really crystallise or unmix. VASP then calculated the cells in r²SCAN+rVV10 at one k-point, without spin. A learned potential proposes how the ions follow a strain or a field, and directions in which it slides are pinned. That can leave one cell's modulus a fifth too high. The moduli are Voigt's averages, an upper bound. Neighbours are counted within 1.32 times the cation's usual distance to its three nearest anions, and their means are over the cations. The mean bond length averages each kind of bond's median. The formation energy is from the elements' crystals and molecules, with no correction. The electrons' responses are plain r²SCAN's. The spectrum is of independent electrons on a finer mesh, with the empty bands raised by HSE06's shift. Tauc's line is fitted where α is 30,000 to 200,000 per cm, and no gap is given where it ends well below the cells' lowest transitions. The index is at 633 nm, from ε∞ in a finite field, with that spectrum's dispersion.", "check_against_measurements": {"summary": "Against measurements on dense films and bulk glasses of oxides and oxynitrides, this method's mean error, and its root-mean-square error in a change, were: density 1% low and 5% (45 cases); Young's modulus 18% low and 21% (29 cases); index 1% high and 3% (34 cases); dielectric constant κ 3% low and 37% (76 cases); Tauc gap 13% low and 23% (31 cases, and 1 with no value). Over amorphous materials of all sorts, they were 1% high and 2% for 50 bond lengths, and 1% high and 13% for 53 coordination numbers. No formation energy or thermal conductivity was compared.", "properties": {"density": {"bar": "met", "least_change_taken_as_resolved": "12%"}, "Young's modulus": {"bar": "missed, with an error in a change of 21% (23% among films), against a bar of 11% and 64% for predicting no change", "least_change_taken_as_resolved": "26%"}, "refractive index": {"bar": "missed, with an error in a change of 4.1% among films, against a bar of 3.5% and 19% for predicting no change", "least_change_taken_as_resolved": "7%"}, "dielectric constant κ": {"bar": "missed, with an error in a change of 37% (45% among films), against a bar of 15% and 90% for predicting no change", "least_change_taken_as_resolved": "57%"}, "Tauc gap": {"bar": "missed, with an error in a change of 23%, against a bar of 9% and 39% for predicting no change", "least_change_taken_as_resolved": "26%"}, "mean bond length": {"bar": "missed, with an error in a change of 2.7% among films, against a bar of 2% and 22% for predicting no change", "least_change_taken_as_resolved": "4%"}, "mean coordination number": {"bar": "missed, with an error in a change of 13% (15% among films), against a bar of 10% and 69% for predicting no change", "least_change_taken_as_resolved": "17%"}}}, "known_limit": "In the comparison with measurements, five of nine films with much La or Zr had a calculated κ of 1.6 to 1.8 times the measured one, though two of LaLuO₃ had a third too little. So a rise in κ that comes from adding either may not be real.", "atoms_in_the_cell": {"Al": 16, "La": 22, "O": 62, "Ta": 2}, "density_g_per_cm3": 5.27, "mean_coordination": 5.525, "mean_bond_length_angstrom": 2.243, "formation_energy_ev_per_atom": -3.526, "static_dielectric_constant": 17.967, "refractive_index": 1.911, "tauc_gap_ev": 5.48, "electronic_dielectric_constant": 3.559, "hse06_gap_between_levels_at_gamma_ev": 5.253, "failures": ["It gave no elastic constants. They came out unstable, which this method's noise can cause."], "structure_from_the_learned_potential": {"cubic_cell_side_angstrom": 11.516, "positions_angstrom": {"Al": [[3.057, 0.705, 2.955], [0.628, 11.221, 9.293], [6.475, 2.539, 8.531], [5.517, 9.147, 9.203], [11.164, 6.488, 5.582], [2.234, 4.65, 10.17], [4.313, 0.401, 8.45], [5.686, 5.127, 6.41], [8.52, 2.157, 5.447], [8.453, 5.362, 5.734], [2.885, 9.475, 7.383], [6.257, 1.584, 3.098], [2.847, 1.355, 11.078], [10.038, 9.607, 5.687], [4.012, 6.711, 8.434], [1.372, 4.342, 7.025]], "La": [[8.976, 11.235, 8.898], [3.078, 6.073, 4.939], [6.108, 6.395, 3.038], [4.43, 2.357, 5.763], [0.754, 7.58, 9.486], [3.611, 8.029, 0.714], [7.047, 10.791, 6.195], [7.02, 9.748, 0.917], [9.39, 7.798, 2.973], [9.399, 0.197, 3.045], [3.996, 3.588, 1.768], [8.246, 7.486, 8.159], [1.115, 9.598, 3.866], [9.992, 3.274, 8.213], [11.464, 2.116, 0.44], [11.364, 9.913, 0.573], [5.979, 5.365, 10.57], [7.343, 1.895, 0.032], [0.98, 0.826, 6.483], [0.825, 6.035, 1.867], [9.062, 4.032, 2.479], [0.681, 3.254, 4.115]], "O": [[3.115, 10.477, 2.925], [2.555, 3.762, 5.865], [1.357, 0.442, 10.711], [1.973, 1.21, 4.26], [10.024, 6.0, 1.214], [11.138, 10.89, 5.182], [9.353, 9.426, 7.252], [11.483, 0.193, 2.005], [2.864, 9.333, 5.607], [7.057, 9.617, 8.503], [8.78, 0.831, 6.562], [4.378, 10.121, 8.166], [3.664, 5.645, 9.781], [1.293, 4.395, 8.732], [5.203, 8.784, 2.369], [9.717, 2.35, 4.142], [11.175, 1.021, 8.569], [0.105, 3.165, 6.528], [9.324, 1.995, 1.223], [2.785, 7.928, 8.213], [9.287, 9.79, 1.67], [2.769, 7.802, 3.194], [1.089, 6.005, 6.447], [9.77, 6.156, 6.602], [7.905, 11.287, 10.878], [4.743, 5.801, 1.139], [3.177, 1.049, 7.266], [6.99, 1.619, 4.704], [5.157, 4.691, 4.757], [8.242, 5.713, 4.02], [5.584, 7.38, 8.895], [7.002, 0.338, 2.125], [8.574, 3.699, 6.246], [1.687, 8.665, 11.199], [7.926, 4.649, 0.388], [10.946, 10.041, 9.801], [1.354, 5.856, 11.126], [0.069, 8.272, 2.26], [4.216, 5.856, 6.982], [10.404, 4.006, 10.505], [10.031, 7.126, 10.087], [7.529, 7.528, 1.709], [11.464, 3.713, 1.98], [11.203, 5.615, 4.052], [4.511, 1.639, 3.405], [8.112, 5.495, 9.465], [5.31, 10.571, 4.754], [4.127, 0.766, 10.117], [5.858, 1.007, 7.809], [5.888, 3.183, 10.09], [8.66, 9.749, 4.57], [5.196, 9.127, 10.927], [5.034, 7.63, 4.785], [11.01, 8.199, 5.171], [7.096, 6.133, 6.531], [5.873, 3.62, 7.283], [2.457, 4.609, 3.061], [2.875, 1.383, 1.344], [1.515, 10.423, 7.992], [6.405, 3.057, 2.116], [2.551, 3.158, 11.063], [8.142, 2.146, 9.07]], "Ta": [[9.404, 5.501, 10.956], [4.312, 9.192, 4.016]]}}, "structure_relaxed_by_dft": {"cubic_cell_side_angstrom": 11.512, "positions_angstrom": {"Al": [[3.045, 0.719, 2.962], [0.627, 11.219, 9.297], [6.471, 2.534, 8.516], [5.519, 9.138, 9.191], [11.167, 6.493, 5.583], [2.227, 4.643, 10.162], [4.319, 0.395, 8.454], [5.683, 5.126, 6.395], [8.513, 2.158, 5.447], [8.455, 5.351, 5.73], [2.877, 9.475, 7.385], [6.251, 1.587, 3.093], [2.854, 1.35, 11.078], [10.039, 9.604, 5.692], [4.009, 6.701, 8.427], [1.366, 4.347, 7.028]], "La": [[8.969, 11.212, 8.879], [3.071, 6.069, 4.934], [6.108, 6.4, 3.029], [4.423, 2.341, 5.76], [0.758, 7.573, 9.494], [3.624, 8.04, 0.713], [7.043, 10.775, 6.184], [7.006, 9.75, 0.94], [9.393, 7.796, 2.979], [9.39, 0.207, 3.05], [4.007, 3.591, 1.754], [8.244, 7.474, 8.14], [1.105, 9.629, 3.85], [9.983, 3.267, 8.219], [11.492, 2.116, 0.45], [11.327, 9.907, 0.569], [5.98, 5.349, 10.556], [7.346, 1.875, 0.021], [0.978, 0.837, 6.493], [0.84, 6.049, 1.867], [9.061, 4.034, 2.453], [0.667, 3.271, 4.12]], "O": [[3.109, 10.488, 2.929], [2.549, 3.758, 5.871], [1.364, 0.431, 10.715], [1.976, 1.219, 4.28], [10.027, 6.005, 1.208], [11.142, 10.89, 5.2], [9.363, 9.403, 7.258], [11.492, 0.167, 2.033], [2.854, 9.344, 5.61], [7.051, 9.609, 8.481], [8.782, 0.823, 6.547], [4.373, 10.113, 8.165], [3.663, 5.624, 9.764], [1.26, 4.415, 8.735], [5.201, 8.797, 2.377], [9.708, 2.364, 4.137], [11.161, 1.035, 8.598], [0.096, 3.173, 6.53], [9.337, 1.989, 1.207], [2.779, 7.923, 8.212], [9.273, 9.788, 1.698], [2.771, 7.815, 3.208], [1.098, 6.016, 6.449], [9.771, 6.149, 6.593], [7.929, 11.261, 10.876], [4.739, 5.808, 1.135], [3.175, 1.048, 7.278], [6.993, 1.616, 4.691], [5.156, 4.691, 4.741], [8.251, 5.699, 4.011], [5.583, 7.37, 8.891], [6.99, 0.342, 2.113], [8.556, 3.693, 6.258], [1.669, 8.648, 11.235], [7.918, 4.658, 0.387], [10.944, 10.039, 9.8], [1.371, 5.852, 11.132], [0.065, 8.276, 2.264], [4.216, 5.856, 6.969], [10.402, 3.992, 10.509], [10.019, 7.118, 10.047], [7.528, 7.516, 1.682], [11.472, 3.72, 1.973], [11.223, 5.616, 4.054], [4.509, 1.641, 3.394], [8.11, 5.48, 9.445], [5.288, 10.594, 4.775], [4.142, 0.749, 10.131], [5.853, 1.006, 7.796], [5.881, 3.167, 10.082], [8.656, 9.757, 4.58], [5.219, 9.115, 10.919], [5.039, 7.635, 4.793], [10.997, 8.198, 5.152], [7.096, 6.134, 6.51], [5.867, 3.621, 7.273], [2.467, 4.603, 3.051], [2.849, 1.397, 1.351], [1.511, 10.425, 7.995], [6.411, 3.053, 2.099], [2.543, 3.146, 11.049], [8.134, 2.132, 9.065]], "Ta": [[9.402, 5.493, 10.947], [4.296, 9.198, 4.032]]}}, "run_times": ["melt and quench on the learned potential PET-MAD-S 1.6, 6 runs (102 atoms): 4,656 to 5,280 s each on 4 vCPUs (AMD EPYC, Intel Xeon).", "r²SCAN+rVV10 relaxation in VASP, 6 runs (102 atoms): 448 to 593 s each on 16 vCPUs (AMD EPYC, Intel Xeon).", "r²SCAN response to a field in VASP, 4 runs (102 atoms): 1,648 to 3,226 s each on 16 vCPUs (AMD EPYC, Intel Xeon).", "r²SCAN+rVV10 force constants in VASP, 4 runs (102 atoms): 711 to 1,425 s each on 16 vCPUs (AMD EPYC, Intel Xeon).", "r²SCAN+rVV10 elastic constants in VASP, 5 runs (102 atoms): 1,350 to 2,717 s each on 16 vCPUs (AMD EPYC, Intel Xeon).", "HSE06 levels in VASP, 4 runs (102 atoms): 279 to 649 s each on 16 vCPUs (AMD EPYC, Intel Xeon).", "r²SCAN optical spectrum in VASP, 4 runs (102 atoms): 865 to 1,693 s each on 16 vCPUs (AMD EPYC, Intel Xeon).", "r²SCAN+rVV10 elastic constants in VASP, with no result: 1,499 s on 16 vCPUs (Intel Xeon)."]}